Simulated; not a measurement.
{"material": "amorphous Si₈₉Al₁₁ oxynitride with 82% N", "family": "silicate glasses and oxynitrides", "design": {"base": "Si", "second": "Al", "second_percent": 11, "third": null, "third_percent": 0, "fourth": null, "fourth_percent": 0, "nitrogen": 82}, "nominal_atomic_percent": {"Al": 4.62, "N": 47.54, "O": 10.44, "Si": 37.4}, "method": "One cell of this glass, which learned potentials quenched from the melt and DFT then relaxed. One cell's values scatter about the glass's. Springs kept the hot anions from pairing. So fast a quench leaves more disorder than a real glass has, and the composition may really crystallise or unmix. VASP then calculated the cells in r²SCAN+rVV10 at one k-point, without spin. A cell counts as relaxed if no force is over 0.15 eV/Å. A learned potential proposes how the ions follow a strain or a field, and directions in which it slides are pinned. That can leave one cell's modulus a fifth too high. The moduli are Voigt's averages, an upper bound. Neighbours are counted within 1.32 times the cation's usual distance to its three nearest anions, and their means are over the cations. The mean bond length averages each kind of bond's median. The formation energy is from the elements' crystals and molecules, whose runs had their own cutoff and k-meshes, with no correction. The electrons' responses are plain r²SCAN's. The spectrum is of independent electrons on a finer mesh, with the empty bands raised by HSE06's shift. Tauc's line is fitted where α is 30,000 to 200,000 per cm, and no gap is given where it ends well below the cells' lowest transitions. The index is at 633 nm, from ε∞ in a finite field, with that spectrum's dispersion.", "check_against_measurements": {"summary": "Against measurements on dense films and bulk glasses of oxides and oxynitrides, this method's mean error, and its root-mean-square error in a change, were: density 1% low and 5% (45 cases); Young's modulus 18% low and 21% (29 cases); index 1% high and 3% (34 cases); dielectric constant κ 3% low and 37% (76 cases); Tauc gap 13% low and 23% (31 cases, and 1 with no value). Over amorphous materials of all sorts, they were 1% high and 2% for 50 bond lengths, and 1% high and 13% for 53 coordination numbers. No formation energy or thermal conductivity was compared.", "properties": {"density": {"bar": "met", "least_change_taken_as_resolved": "12%"}, "Young's modulus": {"bar": "missed, with an error in a change of 21% (23% among films), against a bar of 11% and 64% for predicting no change", "least_change_taken_as_resolved": "26%"}, "refractive index": {"bar": "missed, with an error in a change of 4.1% among films, against a bar of 3.5% and 19% for predicting no change", "least_change_taken_as_resolved": "7%"}, "dielectric constant κ": {"bar": "missed, with an error in a change of 37% (45% among films), against a bar of 15% and 90% for predicting no change", "least_change_taken_as_resolved": "57%"}, "Tauc gap": {"bar": "missed, with an error in a change of 23%, against a bar of 9% and 39% for predicting no change", "least_change_taken_as_resolved": "26%"}, "mean bond length": {"bar": "missed, with an error in a change of 2.7% among films, against a bar of 2% and 22% for predicting no change", "least_change_taken_as_resolved": "4%"}, "mean coordination number": {"bar": "missed, with an error in a change of 13% (15% among films), against a bar of 10% and 69% for predicting no change", "least_change_taken_as_resolved": "17%"}}}, "atoms_in_the_cell": {"Al": 5, "N": 49, "O": 10, "Si": 38}, "density_g_per_cm3": 2.979, "youngs_modulus_gpa": 225.462, "mean_coordination": 4.07, "mean_bond_length_angstrom": 1.75, "formation_energy_ev_per_atom": -1.394, "static_dielectric_constant": 8.782, "refractive_index": 1.955, "tauc_gap_ev": 5.135, "bulk_modulus_gpa": 155.717, "shear_modulus_gpa": 89.562, "electronic_dielectric_constant": 3.727, "hse06_gap_between_levels_at_gamma_ev": 4.624, "failures": [], "structure_from_the_learned_potential": {"cubic_cell_side_angstrom": 10.457, "positions_angstrom": {"Al": [[5.849, 2.591, 8.654], [2.093, 2.318, 2.209], [8.297, 4.358, 6.782], [7.893, 3.227, 3.5], [5.725, 7.475, 6.022]], "N": [[3.982, 4.893, 2.431], [7.269, 7.111, 4.699], [3.708, 0.531, 5.725], [3.287, 9.716, 8.017], [7.152, 9.546, 9.69], [0.026, 10.452, 5.54], [6.602, 1.926, 7.02], [9.657, 8.319, 6.223], [8.336, 7.539, 2.136], [2.736, 7.453, 9.68], [4.685, 8.859, 0.578], [6.692, 5.241, 2.823], [6.161, 0.703, 1.352], [7.047, 8.216, 6.992], [2.391, 6.121, 4.506], [5.456, 7.556, 2.783], [8.852, 0.244, 7.857], [4.483, 3.054, 5.672], [0.515, 8.918, 1.159], [8.331, 2.511, 1.729], [7.233, 3.946, 5.213], [1.658, 6.335, 1.641], [1.496, 3.88, 2.944], [4.62, 10.278, 3.127], [0.467, 4.428, 5.511], [1.542, 2.127, 6.03], [2.734, 4.604, 10.035], [8.299, 4.979, 0.548], [10.006, 2.235, 3.83], [3.596, 2.542, 1.19], [2.899, 8.354, 2.955], [2.913, 4.799, 7.047], [5.318, 5.731, 5.669], [1.958, 8.705, 5.536], [3.235, 2.241, 8.139], [0.549, 8.875, 8.319], [4.3, 8.343, 5.515], [6.596, 1.82, 3.972], [8.657, 7.26, 8.918], [1.988, 0.977, 3.556], [9.255, 2.766, 6.758], [7.771, 2.022, 9.389], [0.241, 6.107, 9.548], [0.19, 8.182, 3.493], [2.094, 0.013, 10.003], [5.834, 3.338, 0.196], [4.907, 0.922, 9.671], [4.931, 5.967, 0.464], [9.175, 4.773, 3.279]], "O": [[5.612, 7.523, 8.928], [8.734, 5.949, 6.403], [5.327, 4.174, 7.996], [9.217, 10.38, 2.49], [0.618, 1.441, 1.398], [8.325, 4.571, 8.544], [7.08, 9.565, 3.499], [0.901, 3.607, 8.224], [9.646, 0.239, 10.355], [0.938, 6.545, 7.051]], "Si": [[10.016, 9.781, 7.103], [5.057, 1.886, 0.72], [3.231, 2.075, 6.361], [4.389, 8.789, 2.274], [0.686, 0.013, 0.453], [10.392, 7.232, 8.202], [0.07, 3.981, 3.864], [3.314, 9.438, 6.362], [6.62, 5.432, 4.61], [4.125, 4.303, 0.695], [5.27, 5.974, 2.132], [3.327, 0.728, 8.986], [7.155, 8.097, 8.665], [8.324, 0.326, 9.481], [1.672, 5.524, 6.018], [6.244, 0.458, 3.066], [8.32, 5.672, 2.149], [7.666, 3.276, 0.328], [2.41, 5.292, 2.903], [2.108, 8.954, 9.035], [1.414, 7.917, 2.244], [7.052, 7.97, 3.237], [2.999, 7.715, 4.602], [8.194, 1.791, 7.566], [0.753, 1.303, 4.755], [0.4, 3.197, 6.726], [4.56, 4.538, 6.6], [3.387, 0.318, 4.091], [5.769, 10.076, 0.059], [6.151, 2.53, 5.478], [8.957, 5.669, 9.571], [0.351, 8.827, 5.035], [8.254, 7.429, 6.1], [1.765, 6.078, 10.336], [9.587, 8.784, 2.261], [2.499, 3.866, 8.486], [9.567, 1.525, 2.273], [4.476, 7.37, 10.093]]}}, "structure_relaxed_by_dft": {"cubic_cell_side_angstrom": 10.453, "positions_angstrom": {"Al": [[5.853, 2.582, 8.649], [2.095, 2.314, 2.202], [8.293, 4.342, 6.782], [7.882, 3.233, 3.483], [5.737, 7.477, 6.012]], "N": [[3.993, 4.886, 2.439], [7.265, 7.116, 4.702], [3.715, 0.536, 5.72], [3.288, 9.716, 8.018], [7.146, 9.533, 9.695], [0.011, 10.433, 5.53], [6.595, 1.914, 7.013], [9.668, 8.294, 6.255], [8.337, 7.545, 2.14], [2.736, 7.443, 9.668], [4.668, 8.86, 0.574], [6.703, 5.239, 2.829], [6.159, 0.704, 1.35], [7.046, 8.24, 6.983], [2.389, 6.115, 4.503], [5.459, 7.557, 2.773], [8.846, 0.23, 7.866], [4.477, 3.056, 5.671], [0.523, 8.915, 1.169], [8.328, 2.516, 1.714], [7.231, 3.937, 5.211], [1.661, 6.319, 1.64], [1.498, 3.874, 2.942], [4.614, 10.277, 3.121], [0.464, 4.424, 5.509], [1.53, 2.114, 6.034], [2.728, 4.599, 10.028], [8.296, 4.992, 0.549], [9.996, 2.236, 3.826], [3.599, 2.547, 1.186], [2.897, 8.344, 2.955], [2.912, 4.797, 7.046], [5.324, 5.731, 5.677], [1.97, 8.706, 5.533], [3.216, 2.243, 8.135], [0.553, 8.875, 8.317], [4.313, 8.341, 5.508], [6.589, 1.826, 3.961], [8.637, 7.247, 8.9], [1.988, 0.987, 3.554], [9.245, 2.752, 6.76], [7.767, 2.011, 9.384], [0.236, 6.12, 9.541], [0.191, 8.172, 3.503], [2.096, 0.021, 10.003], [5.834, 3.347, 0.189], [4.916, 0.929, 9.655], [4.923, 5.971, 0.468], [9.175, 4.774, 3.282]], "O": [[5.595, 7.535, 8.911], [8.708, 5.936, 6.403], [5.331, 4.166, 7.997], [9.224, 10.382, 2.504], [0.613, 1.453, 1.391], [8.326, 4.552, 8.551], [7.078, 9.568, 3.502], [0.892, 3.613, 8.22], [9.636, 0.232, 10.368], [0.945, 6.536, 7.049]], "Si": [[10.014, 9.776, 7.107], [5.06, 1.892, 0.716], [3.221, 2.072, 6.355], [4.383, 8.789, 2.271], [0.687, 0.012, 0.459], [10.379, 7.239, 8.178], [0.073, 3.976, 3.861], [3.33, 9.438, 6.359], [6.626, 5.432, 4.618], [4.126, 4.3, 0.691], [5.275, 5.97, 2.135], [3.328, 0.736, 8.983], [7.143, 8.099, 8.653], [8.317, 0.319, 9.491], [1.672, 5.517, 6.015], [6.235, 0.461, 3.064], [8.326, 5.677, 2.154], [7.665, 3.289, 0.312], [2.42, 5.279, 2.906], [2.109, 8.952, 9.035], [1.415, 7.897, 2.249], [7.048, 7.974, 3.235], [3.007, 7.707, 4.601], [8.185, 1.773, 7.559], [0.741, 1.295, 4.75], [0.39, 3.192, 6.723], [4.559, 4.538, 6.602], [3.387, 0.327, 4.087], [5.76, 10.073, 0.059], [6.141, 2.523, 5.469], [8.955, 5.673, 9.566], [0.36, 8.808, 5.049], [8.251, 7.426, 6.112], [1.762, 6.074, 10.332], [9.59, 8.786, 2.272], [2.493, 3.864, 8.483], [9.56, 1.533, 2.269], [4.47, 7.369, 10.087]]}}, "run_times": ["melt and quench on the learned potential PET-MAD-S 1.6 (with VASP's single points, to correct its pressure), 6 runs (98 to 102 atoms): 3,548 to 6,134 s each on 4 vCPUs (AMD EPYC, Intel Xeon).", "r²SCAN+rVV10 relaxation in VASP, 6 runs (98 to 102 atoms): 244 to 397 s each on 16 vCPUs (AMD EPYC, Intel Xeon).", "r²SCAN response to a field in VASP, 4 runs (98 to 102 atoms): 904 to 1,037 s each on 16 vCPUs (AMD EPYC).", "r²SCAN+rVV10 force constants in VASP, 4 runs (98 to 102 atoms): 376 to 554 s each on 16 vCPUs (AMD EPYC).", "r²SCAN+rVV10 elastic constants in VASP, 6 runs (98 to 102 atoms): 556 to 1,007 s each on 16 vCPUs (AMD EPYC, Intel Xeon).", "HSE06 levels in VASP, 4 runs (98 to 102 atoms): 55 to 173 s each on 16 vCPUs (AMD EPYC, Intel Xeon).", "r²SCAN optical spectrum in VASP, 4 runs (98 to 102 atoms): 317 to 575 s each on 16 vCPUs (AMD EPYC)."]}